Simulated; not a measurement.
{"formula": "ScCu4ZnAl2", "space_group": "R-3m", "property": "optical response and colour of a metal", "method": {"name": "r²SCAN", "program": "dft", "known_error": "In our tests on 21 metals, its reflectance near 633 nm missed the measured one by 4 percentage points in the median, but by 19 to 28 in copper, TiN and AuAl₂, and in an earlier test by 38 in VN."}, "notes": ["The spectrum is that of independent particles, without local fields or spin–orbit coupling. The free electrons' damping isn't calculated, but taken as 0.1 eV. The transitions between bands are smeared by 0.1 eV, and their lifetimes, which would smooth peaks and dips, are left out.", "A reflectance is a flat surface's at normal incidence, and the colour is that of its mirror reflection in daylight. They and ε are means over polarisations. The film is free-standing and has that mean ε, and the sunlight is AM1.5G. The sphere is far smaller than the wavelength, and a value for a range is a mean over photon energy.", "r²SCAN puts the filled d bands of Cu too high, so any transitions from them begin too low, in a true metal by some tenths of an eV.", "The lowest plasmon is taken as the first energy at which ε₁ rises through zero with an ε₂ under 2, or under 5 if that zero is sharp. The strongest peak of energy loss can lie far higher. Over 8 eV ε₁ often grazes zero, so the plasmon can be many eV wide, and another zero could have counted. Its energy hasn't been tested against measurement."], "values": {"unscreened_plasma_energy_of_free_electrons_eV": 6.01, "least_unscreened_plasma_energy_over_polarisations_eV": 5.71, "polarisation_of_plasmon_and_onset": "along c", "lowest_plasmon_eV": 14.55, "interband_onset_eV": null, "reflectance_percent": {"450 nm": 53, "550 nm": 52, "633 nm": 57, "650 nm": 57}, "permittivity_at_633_nm": {"ε1": -5.7, "ε2": 15}, "interband_ε2": {"0.5 eV": 77, "0.75 eV": 40, "1 eV": 22, "1.25 eV": 19, "1.5 eV": 15, "2 eV": 14, "3 eV": 12, "5 eV": 6.5}, "plasmonic_quality_−ε1/ε2_at_633_nm": 0.38, "colour_CIELAB": {"L*": 78, "a*": 1, "b*": 1, "C*": 1}, "sunlight_absorbed_by_an_opaque_piece_percent": 34, "daylight_through_a_10_nm_film_percent": 29, "width_of_hyperbolic_range_eV": 0.0, "absorption_of_a_small_sphere_in_water_um2_per_um3": {"400 to 700 nm": 18, "700 to 1350 nm": 5.7}, "mean_interband_ε2_from_800_to_2500_nm": 30}, "structure": {"cell": {"a": 4.183, "c": 22.126}, "sites": [["Sc", "3a", 0, 0, 0], ["Cu", "6c", 0, 0, 0.127], ["Cu", "6c", 0, 0, 0.3905], ["Zn", "3b", 0, 0, 0.5], ["Al", "6c", 0, 0, 0.2489]], "relaxed_in": "r²SCAN", "starting_structure": "a calculated one from the Alexandria database"}, "ground_state": {"method": "r²SCAN", "program": "dft", "energy_above_hull_meV_per_atom": 90, "magnetic_order": "none"}, "notes_on_the_results": {"notes": ["The free electrons' plasma energy is 6.01 eV (5.7 across c and 6.6 along c). The plasmon is given for light polarised along c, where the crystal conducts best. With the transitions between bands, the lowest plasmon lies at 14.55 eV, where that polarisation's ε₁ rises through zero and ε₂, with the free electrons' part, is 0.68.", "Up to 8 eV, the mean ε₂ of the transitions between bands has a local peak of 17 at 3.4 eV. For light polarised along c, the ε₂ of the transitions between bands is already over 1 at 0.3 eV, the lowest energy that is looked at, so no onset is given. A clear window, in which it stays under 1 just above the plasmon, is looked for only where the plasmon lies under 5 eV.", "At 633 nm, by axis, ε is −1.8 + 14i across c and −13 + 18i along c. Depending on the polarisation, it reflects 50% across c and 69% along c, a contrast of 19 points.", "The absorption of a small sphere of it in water has no strong, clear peak between 0.5 and 5 eV, but rises to 82 μm² per μm³ by 5 eV. The sphere's plasmon needs ε₁ near −3.5 and a small ε₂.", "From 2.14 eV to 3.38 eV, ε₁ is negative for one polarisation and positive for another. But to count as hyperbolic it has to be larger in size than ε₂ in both, and no such range is 0.05 eV wide. Within that stretch it comes nearest at 3.16 eV, where ε is 3.7 + 16i across c and −4.0 + 6.7i along c."]}, "run_times": {"this_property": ["r²SCAN single point with independent-particle optics (8 atoms, 578 k-points, 289-point k-mesh for the optics, 95 bands, k·p interpolation between the k-points): 38 s on 4 vCPUs (AMD EPYC)."]}}